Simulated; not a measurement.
{"formula": "BaScPd", "space_group": "P4/nmm", "property": "electric field gradients and quadrupole couplings", "method": {"name": "r²SCAN", "program": "our DFT code", "known_error": "In our tests on 74 crystals, 83 quadrupole couplings of various elements lay typically 10% from the measured ones, and within 25% four times in five, though small ones can be far off."}, "notes": ["The gradients are for atoms at rest. Vzz is the tensor's principal value of largest size. A coupling is the size of eQVzz/h, for the isotope's tabulated quadrupole moment Q (Stone, IAEA, INDC(NDS)-0833, 2021).", "The gradient at Pd is what is left of large parts that cancel. In our repeats of gradients over 0.3 × 10²¹ V/m² that passed our other checks, our DFT code's and VASP's sizes differed by over a quarter at 3 of 36 sites of Pd and 12 of 55 of Pt."], "caution": "Some of these results are doubtful; see the notes after them.", "structure": {"origin_choice": 2, "cell": {"a": 4.524, "c": 9.68}, "sites": [["Ba", "2c", 0.25, 0.25, 0.3198], ["Sc", "2a", 0.75, 0.25, 0], ["Pd", "2c", 0.25, 0.25, 0.8429]], "relaxed_in": "r²SCAN", "starting_structure": "a calculated one from the Alexandria database"}, "values": {"sites": {"Ba": {"Vzz_1e21_V_per_m2": 2.61, "asymmetry": 0.0, "isotope": "137Ba", "quadrupole_coupling_size_MHz": 14.9, "highest_NQR_line_MHz": 7.44}, "Sc": {"Vzz_1e21_V_per_m2": 1.38, "asymmetry": 0.0, "Vzz_axis": "along c", "isotope": "45Sc", "quadrupole_coupling_size_MHz": 7.36, "highest_NQR_line_MHz": 1.58}, "Pd": {"Vzz_1e21_V_per_m2": -4.97, "asymmetry": 0.0, "isotope": "105Pd", "quadrupole_coupling_size_MHz": 79.3, "highest_NQR_line_MHz": 23.8}}}, "ground_state": {"method": "r²SCAN", "program": "our DFT code", "energy_above_hull_meV_per_atom": 107, "magnetic_order": "none"}, "notes_on_the_results": {"notes": ["At Ba and Pd, a coarser mesh of k-points may change the gradient by up to a quarter, or by 0.04 × 10²¹ V/m² where it is small."]}, "run_times": {"this_property": ["Our DFT code, r²SCAN single point with electric field gradients (6 atoms, 1,944 k-points): 14 s on 16 vCPUs (Intel Xeon).", "Our DFT code, r²SCAN single point with electric field gradients (6 atoms, 968 k-points): 29 s on 4 vCPUs (Intel Xeon).", "Together these used 5.7 vCPU-minutes."]}}